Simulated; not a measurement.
{"formula": "Rb6Mn3Br14", "space_group": "P3", "property": "magnetic ordering temperature, exchange couplings and magnons", "method": {"name": "r²SCAN linear response, with a classical Monte Carlo", "program": "The DFT code and UppASD 6.0.2", "known_error": "For each of ten metals of 3d elements in our tests, it gave too high an ordering temperature, by a factor of up to two, and for SrFeO₃ by four."}, "notes": ["These values belong to the calculated collinear order, which may well not be the real one, and another order would have others.", "The spins are turned slightly, with all the electrons free to relax, and the energy is mapped on E = −Σ J e·e over pairs of unit vectors, so a positive J favours parallel spins.", "The response is on a k-mesh of 144 points, with 242 empty bands and a smearing of 0.1 eV.", "The response leaves out the U with which the crystal was relaxed.", "The Curie–Weiss temperature is much rougher than an ordering temperature, and can have the wrong sign where couplings compete.", "A coupling's neighbours are the number of such pairs that an atom of its first site has, on average.", "An element's sites are numbered as they come in the structure.", "The remaining notes are on the crystal's structure and ground state.", "r²SCAN+U+rVV10 can choose the wrong magnetic order, or give one to a crystal that really has none."], "caution": "Some of these results are doubtful; see the notes after them.", "structure": {"cell": {"a": 11.912, "c": 6.764}, "sites": [["Rb", "3d", 0.0439, 0.4749, 0], ["Rb", "3d", 0.2878, 0.1992, 0.4997], ["Mn", "1a", 0, 0, 0.0722], ["Mn", "1b", "1/3", "2/3", 0.5767], ["Mn", "1c", "2/3", "1/3", 0.7412], ["Br", "1a", 0, 0, 0.7045], ["Br", "1b", "1/3", "2/3", 0.208], ["Br", "3d", 0.0686, 0.2237, 0.1975], ["Br", "3d", 0.1886, 0.7482, 0.7003], ["Br", "3d", 0.4691, 0.2593, 0.9535], ["Br", "3d", 0.5393, 0.1363, 0.5309]], "relaxed_in": "r²SCAN+U+rVV10 (U = 1.7 eV on Mn)", "starting_structure": "a calculated one from the Alexandria database"}, "values": {"curie_temperature_K": 13, "mean_field_temperature_K": 17, "curie_weiss_temperature_K": 14, "model_keeps_the_order": true, "magnon_bandwidth_meV": 4.6, "spin_wave_stiffness_meV_Å2": 17, "exchange_stiffness_pJ_per_m": 0.11, "mean_spins_with_what_they_induce_μB": {"Mn1": 4.92, "Mn2": 4.92, "Mn3": 3.12}, "chief_couplings": [{"pair": "Mn1–Mn1", "distance_Å": 6.76, "neighbours": 2, "J_meV": 0.02}, {"pair": "Mn3–Mn3", "distance_Å": 6.76, "neighbours": 2, "J_meV": -0.11}, {"pair": "Mn2–Mn3", "distance_Å": 6.97, "neighbours": 3, "J_meV": 0.1}, {"pair": "Mn1–Mn3", "distance_Å": 7.23, "neighbours": 3, "J_meV": 0.59}, {"pair": "Mn1–Mn3", "distance_Å": 8.23, "neighbours": 3, "J_meV": 0.79}, {"pair": "Mn1–Mn2", "distance_Å": 7.65, "neighbours": 3, "J_meV": 0.24}, {"pair": "Mn1–Mn2", "distance_Å": 7.68, "neighbours": 3, "J_meV": 0.24}]}, "ground_state": {"method": "r²SCAN+U+rVV10", "program": "dft", "energy_above_hull_meV_per_atom": 59, "magnetic_order": "ferromagnetic", "kind_of_order_is_decided_in_this_method": false}, "notes_on_the_results": {"notes": ["In this calculation it is an insulator, with a gap of 0.11 eV. That is judged on a k-mesh, between whose points so narrow a gap may close.", "All of one atom's couplings add up to: Mn1 +5.46, Mn2 +2.01, Mn3 +4.22 meV. The model fades them out between 7 and 14 Å, and each sum is of the faded ones, though the chief couplings are given whole.", "In the model this order is stable against every small turn, so no spiral, canting or other order lies lower.", "The magnons are from linear spin-wave theory without anisotropy. Their stiffness is the geometric mean of three principal values that run from 11 to 21 meV Å².", "In our tests this response put near neighbours' couplings up to about 4 meV too far in favour of the order that it started from. With couplings as weak as these, that can decide whether the order is stable, and raise its temperature and its magnons' energies and speeds.", "The remaining notes are on the crystal's structure and ground state.", "The magnetic order is undecided, since the lowest states are too close to rank with confidence.", "The Mn ions lie on a symmetry axis and, by a rough count from the net moment, may have their d level partly filled. Uniform strains that split it led to no clearly lower state, but no run started from a Jahn–Teller distortion that alternates from ion to ion. So r²SCAN+U+rVV10 could have missed a gap that needs such a distortion, or an order of the orbitals or charges.", "The ground state's Fermi level lies about 0.1 eV below a gap of about 2.3 eV, with 2 holes between them for every 23 atoms.", "The crystal comes out as a metal with its U, which suits insulators: a U favours moments, and an order of charges or orbitals that would open a gap can be missed."]}, "run_times": {"this_property": ["r²SCAN single point (23 atoms, 24 k-points, spin-polarised, light settings): 50 s on 16 vCPUs (Intel Xeon).", "r²SCAN single point with exchange couplings (23 atoms, 144 k-points, spin-polarised): 23 min on 32 vCPUs (Intel Xeon).", "UppASD, classical Heisenberg Monte Carlo temperature scan with the model's ground state and spin waves (3 spins and 72 couplings per cell, supercells of some thousands of spins): 14 s on 16 vCPUs (Intel Xeon).", "Together these used 13 vCPU-hours."]}}